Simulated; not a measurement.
{"formula": "CuInHfS3", "space_group": "P2_1/m", "property": "electric field gradients and quadrupole couplings", "method": {"name": "r²SCAN", "program": "dft", "known_error": "In our tests on 74 crystals, 83 quadrupole couplings of various elements lay typically 10% from the measured ones, and within 25% four times in five, though small ones can be far off."}, "notes": ["The gradients are for atoms at rest. Vzz is the tensor's principal value of largest size. A coupling is the size of eQVzz/h, for the isotope's tabulated quadrupole moment Q (Stone, IAEA, INDC(NDS)-0833, 2021). A site's number counts its element's sites in the structure's order.", "Spin–orbit coupling is left out, which can move the gradients at and beside In and Hf. In our tests it moved some heavy elements' by next to nothing, and Bi's in Bi₂Se₃ by over half.", "The remaining notes are on the crystal's structure and ground state.", "r²SCAN puts Cu's and Ag's filled d levels too high, so such a compound's gap is typically 0.6 to 1.1 eV too narrow, and can close."], "caution": "Some of these results are doubtful; see the notes after them.", "values": {"sites": {"Cu": {"Vzz_1e21_V_per_m2": 1.9, "asymmetry": 0.18, "Vzz_axis": "at 21° to its shortest bond (to S)", "isotope": "63Cu", "quadrupole_coupling_size_MHz": 10.1, "highest_NQR_line_MHz": 5.07}, "In": {"Vzz_1e21_V_per_m2": 2.4, "asymmetry": 0.94, "isotope": "115In", "quadrupole_coupling_size_MHz": 44.9, "highest_NQR_line_MHz": 6.91}, "Hf": {"Vzz_1e21_V_per_m2": -6.48, "asymmetry": 0.65, "isotope": "177Hf", "quadrupole_coupling_size_MHz": 528, "highest_NQR_line_MHz": 108}, "S1": {"Vzz_1e21_V_per_m2": 3.8, "asymmetry": 0.07, "isotope": "33S", "quadrupole_coupling_size_MHz": 6.38, "highest_NQR_line_MHz": 3.19}, "S2": {"Vzz_1e21_V_per_m2": -1.78, "asymmetry": 0.37, "isotope": "33S", "quadrupole_coupling_size_MHz": 2.99, "highest_NQR_line_MHz": 1.53}, "S3": {"Vzz_1e21_V_per_m2": -3.12, "asymmetry": 0.68, "isotope": "33S", "quadrupole_coupling_size_MHz": 5.24, "highest_NQR_line_MHz": 2.82}}}, "structure": {"cell": {"a": 8.525, "b": 3.699, "c": 8.948, "beta": 110.8}, "sites": [["Cu", "2e", 0.08, 0.25, 0.1018], ["In", "2e", 0.2175, 0.25, 0.7574], ["Hf", "2e", 0.6837, 0.25, 0.6611], ["S", "2e", 0.124, 0.25, 0.3704], ["S", "2e", 0.5316, 0.25, 0.3493], ["S", "2e", 0.784, 0.25, 0.9584]], "relaxed_in": "r²SCAN", "starting_structure": "a calculated one from the Alexandria database"}, "ground_state": {"method": "r²SCAN", "program": "dft", "energy_above_hull_meV_per_atom": 53, "magnetic_order": "none"}, "notes_on_the_results": {"notes": ["By Löwdin's projections, Cu's d orbitals hold 9.75 electrons, and dxy + dx²−y² − (dxz + dyz)/2 − dz² is +0.04, with z along the axis of Vzz. These counts move charge from anions to cations, so they compare only between sites with like neighbours, and to about 0.03 electron. A positive imbalance makes Vzz more positive, but uneven p orbitals, which aren't counted, often outweigh it.", "Where the asymmetry is near 1, Vzz's sign and axis say little."]}, "run_times": {"this_property": ["r²SCAN single point with electric field gradients (12 atoms, 144 k-points): 16 s on 4 vCPUs (AMD EPYC).", "r²SCAN single point (12 atoms, 144 k-points): 23 s on 4 vCPUs (AMD EPYC).", "Together these used 2.6 vCPU-minutes."]}}